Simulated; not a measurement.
{"title": "The residual resistivity of VSi2 (C40) with vacancies on sites of V, 5.8 for each 100 of all its sites, which is 17% of its V sites", "composition, at.%": {"V": 29.2, "Si": 70.8}, "the perfect crystal": "VSi2 (C40), P6_222 (180)", "series": ["The residual resistivity of VSi2 (C40) with vacancies on sites of V", "The residual resistivity of VSi2 (C40) with defects, about 6 for each 100 of all the crystal's sites", "The residual resistivity of silicides with vacancies on sites of the other element, about 6 for each 100 of all the crystal's sites"], "method": "The Kubo–Greenwood formula, summed by our own script on the levels and velocities of plane-wave PAW DFT in VASP 6.6.1, in r²SCAN, PBEsol and LDA, all on structures that PBEsol relaxed at 400 eV on 2×2×2 k-points. Each method has one self-consistent run on each cell, on 8 other inequivalent k-points, at 400 eV, with a Gaussian smearing of 0.1 eV and the PBE PAW datasets Si and V_pv. These cells have no spin, since PBEsol, begun with parallel moments, had kept none over 0.15 μB by the end of its relaxation, though its iterations can lose weak ones. A periodic cell conducts perfectly by itself, so each one's conductivity, as a mean over directions, was summed with an added scattering rate η of 0.1 to 0.5 eV (a Lorentzian's half width), and fitted to 1/(ρ + aη) + cη. The result is the cells' mean ρ, and the extrapolation is our own. The atoms are at rest, so it leaves out phonons, as well as grain boundaries, surfaces, spin–orbit coupling and localisation beyond the cell.", "structures found by": "Three supercells of different shapes each had 63 V and 126 Si sites. In each, 11 random V atoms were taken out. Each cell was shaken and relaxed on the learned potential PET-MAD, and PBEsol then relaxed its atoms and its cell. The disorder is frozen in, and wasn't annealed. We didn't calculate whether the crystal would hold so much, or would hold it in this form, so a real film may instead have other defects, clusters or a second phase.", "our tests": "We compared about 680 of our results with about 3 defects for each 100 sites, in PBEsol, with the dilute limit by another method and program, which they needn't match exactly. In hosts with ample carriers, about 530 defects with no spin gave a median of 0.99 times that limit, with four fifths between 0.78 and 1.22 times, and all between 0.3 and 2.5. Another 70 weak scatterers, whose limit is under 5 µΩ·cm, gave 0.8 to 2.3 times, and 34 that were run with spin 0.2 to 1.9. In semimetals and other hosts with few carriers, 46 gave 0.1 to 3.3 times. That leaves out the cases that we call unresolved and ten whose guests lay in another place, and no larger amount was compared. The functionals share these errors, so their spread is no bound on them.", "lab check": "This method narrowly passed its lab check on crystals. r²SCAN (or PBEsol, for three with moments) was off by a factor of 1.32 on average, where our limit for passing is 1.35, against the measured residual resistivities of 21 crystals with 2 to 26% of vacancies or solutes. It gave 0.6 to 1.3 times the measured value, but 3.5 times for one nitride whose perfect crystal is unstable. It put in the right order all ten pairs that differ only in amount, and whose measured values differ by over 20%. None had interstitials or exchanged atoms, and none was of NiAl, TiN, Ru, Mo, Rh or Ir.", "doubts": ["Some of these results are doubtful; see the notes after them."], "results": {"r²SCAN": {"the residual resistivity, in µΩ·cm": 224, "the same from each cell alone, µΩ·cm": [191, 250, 231], "the same from η of 0.2 to 0.6 eV, µΩ·cm": 227, "the same for the perfect crystal, which should give zero, µΩ·cm": 17.2, "states at the Fermi level, per eV and atom": 0.38, "the perfect crystal's states there": 0.66}, "PBEsol": {"the residual resistivity, in µΩ·cm": 220, "the same from each cell alone, µΩ·cm": [189, 244, 227], "the same from η of 0.2 to 0.6 eV, µΩ·cm": 223, "the same for the perfect crystal, which should give zero, µΩ·cm": 18.7, "states at the Fermi level, per eV and atom": 0.41, "the perfect crystal's states there": 0.72}, "LDA": {"the residual resistivity, in µΩ·cm": 220, "the same from each cell alone, µΩ·cm": [190, 244, 227], "the same from η of 0.2 to 0.6 eV, µΩ·cm": 223, "the same for the perfect crystal, which should give zero, µΩ·cm": 18.9, "states at the Fermi level, per eV and atom": 0.41, "the perfect crystal's states there": 0.72}}, "the methods' range, as % of their mean": 2, "the resistivity over the number of defects for each 100 of all the sites, µΩ·cm": {"r²SCAN": 38, "PBEsol": 38, "LDA": 38}, "each element's rough share of the states at the Fermi level within the atoms' spheres, in r²SCAN, %": {"V": 85, "Si": 15}, "the relaxed cells, in PBEsol": {"density, g/cm³": 4.41, "the perfect crystal's density, g/cm³": 4.76, "swelling over the perfect crystal with as many sites, % by volume (unsure by 0.5 points or more)": -1.2, "the largest principal strain of any cell against the perfect crystal, at equal volumes, % (unsure by up to 2 points)": 0.4, "rms move of the atoms from their sites, Å": 0.08, "shortest and typical distance from an atom of the first element to the nearest of the second, Å": {"V–V": [3.02, 3.06], "V–Si": [2.39, 2.47], "Si–Si": [2.38, 2.46]}}, "the first cell": {"vectors, Å": [[-11.242, 3.901, -0.016], [2.23, 3.899, -12.634], [-6.759, -11.715, -6.335]], "atoms, Å": [["Si", -9.02, -1.76, -15.79], ["Si", -12.35, -0.63, -13.8], ["Si", -12.41, -4.53, -5.23], ["Si", -11.4, -2.47, -15.77], ["Si", -7.95, -3.27, -13.77], ["Si", -12.35, -7.17, -5.22], ["Si", -6.71, -5.23, -9.55], ["Si", -10.15, -4.54, -7.38], ["Si", -7.85, -4.53, -11.63], ["Si", -8.99, -6.52, -9.5], ["Si", -5.66, -7.03, -7.3], ["Si", -7.9, -7.17, -11.59], ["Si", -4.41, -1.63, -15.83], ["Si", -7.78, -0.76, -13.79], ["Si", -7.93, -4.62, -5.19], ["Si", -6.67, -2.5, -15.77], ["Si", -3.49, -3.28, -13.75], ["Si", -7.84, -7.18, -5.27], ["Si", -8.99, -1.27, -9.5], ["Si", -12.4, -0.65, -7.41], ["Si", -10.09, -0.62, -11.63], ["Si", -11.25, -2.63, -9.51], ["Si", -7.9, -3.23, -7.33], ["Si", -10.15, -3.28, -11.62], ["Si", -9.0, -1.31, -3.21], ["Si", -10.14, 3.24, -13.74], ["Si", -10.08, -0.63, -5.32], ["Si", -11.15, -2.45, -3.11], ["Si", -5.75, 0.62, -13.77], ["Si", -10.13, -3.29, -5.2], ["Si", -13.53, -1.28, -9.51], ["Si", -5.65, -4.6, -7.33], ["Si", -3.39, -4.54, -11.6], ["Si", -4.58, -6.46, -9.53], ["Si", -12.36, -3.28, -7.38], ["Si", -14.64, -3.28, -11.61], ["Si", -13.5, -1.32, -3.2], ["Si", -3.52, -0.65, -13.69], ["Si", -3.43, -4.55, -5.27], ["Si", -2.23, -2.6, -15.86], ["Si", -10.17, 0.61, -13.84], ["Si", -14.51, -3.24, -5.23], ["Si", -4.54, -1.27, -9.49], ["Si", -7.88, -0.73, -7.34], ["Si", -5.64, -0.69, -11.65], ["Si", -6.75, -2.65, -9.49], ["Si", -3.37, -3.28, -7.36], ["Si", -5.59, -3.12, -11.67], ["Si", -4.51, -1.25, -3.15], ["Si", -5.67, 3.22, -13.67], ["Si", -5.67, -0.69, -5.23], ["Si", -6.81, -2.54, -3.15], ["Si", -1.14, 0.62, -13.69], ["Si", -5.73, -3.28, -5.23], ["Si", -6.76, 2.63, -9.49], ["Si", -10.15, 3.27, -7.39], ["Si", -7.89, 3.16, -11.67], ["Si", -8.98, 1.26, -9.52], ["Si", -5.65, 0.69, -7.32], ["Si", -7.88, 0.68, -11.68], ["Si", -6.7, 2.57, -3.21], ["Si", -10.13, 3.25, -1.11], ["Si", -7.87, 3.24, -5.3], ["Si", -8.99, 1.28, -3.18], ["Si", -5.59, 0.65, -1.05], ["Si", -7.84, 0.66, -5.26], ["Si", -11.24, 2.62, -9.51], ["Si", -3.41, -0.64, -7.38], ["Si", -1.12, -0.65, -11.59], ["Si", -2.26, -2.63, -9.48], ["Si", -10.1, 0.64, -7.41], ["Si", -12.42, 0.61, -11.64], ["Si", -11.26, 2.65, -3.2], ["Si", -3.39, -0.62, -1.05], ["Si", -1.13, -0.62, -5.28], ["Si", -2.27, -2.64, -3.17], ["Si", -7.89, 4.54, -13.73], ["Si", -12.42, 0.63, -5.31], ["Si", -2.26, 2.66, -9.48], ["Si", -5.61, 3.17, -7.33], ["Si", -3.37, 3.27, -11.58], ["Si", -4.53, 1.26, -9.48], ["Si", -1.12, 0.64, -7.38], ["Si", -3.42, 0.63, -11.59], ["Si", -9.01, -9.07, -9.5], ["Si", -12.43, -8.43, -7.39], ["Si", -10.12, -8.45, -11.61], ["Si", -4.55, 1.36, -3.22], ["Si", -1.11, 0.65, -1.04], ["Si", -3.44, 0.64, -5.29], ["Si", -11.26, -5.16, -15.84], ["Si", -14.65, -4.56, -13.72], ["Si", -12.38, -4.55, -17.94], ["Si", -6.75, 5.17, -9.5], ["Si", -10.11, -7.17, -13.71], ["Si", -5.66, 4.52, -11.59], ["Si", -11.26, -5.19, -9.49], ["Si", -14.67, -4.51, -7.34], ["Si", -12.36, -4.56, -11.6], ["Si", -13.52, -6.54, -9.49], ["Si", -10.1, -7.19, -7.37], ["Si", -12.39, -7.17, -11.59], ["Si", -9.0, 6.54, -9.49], ["Si", -7.9, -8.45, -13.7], ["Si", 1.11, 3.26, -11.58], ["Si", 0.0, 1.28, -9.49], ["Si", -7.84, 4.52, -7.39], ["Si", -10.15, 4.52, -11.63], ["Si", -15.81, -5.25, -9.42], ["Si", -7.88, -8.44, -7.4], ["Si", -5.61, -8.47, -11.56], ["Si", -6.71, -10.35, -9.43], ["Si", -14.63, -7.17, -7.41], ["Si", -10.15, 4.54, -5.27], ["Si", -13.62, -1.24, -15.88], ["Si", -5.59, -4.8, -13.36], ["Si", -5.66, -8.68, -5.57], ["Si", -4.52, -6.54, -15.8], ["Si", -12.34, -3.28, -13.71], ["Si", -14.65, -3.26, -17.95], ["Si", -6.7, -5.08, -15.76], ["Si", -10.07, -4.55, -13.77], ["Si", -7.95, -4.55, -17.86], ["Si", -8.99, -6.46, -15.81], ["Si", -5.63, -7.16, -13.68], ["Si", -1.17, 4.56, -11.57], ["V", -14.64, -5.88, -5.3], ["V", -10.14, -1.95, -13.68], ["V", -10.14, -5.85, -11.6], ["V", -7.92, -5.83, -7.39], ["V", -6.76, -7.8, -9.49], ["V", -10.17, -5.85, -5.29], ["V", -12.38, -1.96, -11.61], ["V", -10.15, -1.97, -7.4], ["V", -8.99, -3.92, -9.52], ["V", -12.33, -1.92, -5.3], ["V", -14.61, -1.96, -7.41], ["V", -13.54, -3.9, -9.49], ["V", -1.16, -1.94, -13.7], ["V", -7.9, -1.95, -11.6], ["V", -5.63, -1.97, -7.36], ["V", -4.52, -3.87, -9.46], ["V", -3.39, 1.95, -13.68], ["V", -4.56, -3.89, -3.15], ["V", -10.14, 1.94, -11.62], ["V", -7.88, 1.93, -7.39], ["V", -6.76, -0.01, -9.48], ["V", -10.13, 1.94, -5.3], ["V", -7.87, 1.93, -1.06], ["V", -6.78, 0.0, -3.1], ["V", -3.36, -1.95, -11.58], ["V", -1.13, -1.94, -7.39], ["V", -11.24, 0.0, -9.5], ["V", -3.39, -1.92, -5.27], ["V", -1.13, -1.93, -1.06], ["V", -11.25, 0.04, -3.23], ["V", -5.64, 1.92, -11.6], ["V", -3.37, 1.95, -7.4], ["V", -2.26, 0.0, -9.49], ["V", -10.13, -9.76, -7.39], ["V", -2.26, 0.04, -3.17], ["V", -7.9, 5.84, -11.62], ["V", -12.36, -5.89, -13.72], ["V", -4.51, 3.91, -9.48], ["V", -14.63, -5.86, -11.61], ["V", -12.38, -5.86, -7.39], ["V", -11.26, -7.8, -9.49], ["V", -1.15, 1.95, -11.58], ["V", 1.11, 1.97, -7.37], ["V", -8.99, 3.9, -9.5], ["V", -1.13, 1.94, -5.26], ["V", -8.97, 3.89, -3.2], ["V", -5.68, -5.85, -17.9], ["V", -14.6, -1.96, -13.71], ["V", -13.51, -3.94, -15.82], ["V", -10.15, -5.86, -17.93], ["V", -7.85, -5.85, -13.7], ["V", -6.76, -7.82, -15.81]]}, "notes_on_the_results": {"doubts": ["The perfect crystal has few or slow carriers, which so few k-points sample poorly, so with few or weak defects the value may be off severalfold."]}, "run_times": ["relaxations with the learned potential PET-MAD, and not DFT, 4 runs (178 to 189 atoms): 22 to 42 s each on 4 vCPUs (AMD EPYC, Intel Xeon).", "PBEsol test for moments, in VASP, 4 runs (178 to 189 atoms): 690 to 1,414 s each on 32 vCPUs (AMD EPYC, Intel Xeon).", "PBEsol relaxation, in VASP, 4 runs (178 to 189 atoms): 495 to 2,756 s each on 32 vCPUs (AMD EPYC).", "r²SCAN single point with optical matrix elements, in VASP, 6 runs (178 to 189 atoms): 1,369 to 2,192 s each on 32 vCPUs (AMD EPYC, Intel Xeon).", "PBEsol single point with optical matrix elements, in VASP, 6 runs (178 to 189 atoms): 1,404 to 2,162 s each on 32 vCPUs (AMD EPYC).", "LDA single point with optical matrix elements, in VASP, 6 runs (178 to 189 atoms): 812 to 1,804 s each on 32 vCPUs (AMD EPYC, Intel Xeon)."]}